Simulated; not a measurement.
{"formula": "GaTeF", "space_group": "Pnnm", "property": "refractive index and optical absorption", "method": {"name": "r²SCAN+rVV10 by independent particles, moved to HSE06's gap, without excitons, local fields, phonons or spin–orbit coupling", "program": "dft", "known_error": "In our tests on 54 crystals with direct gaps over 1.2 eV, it missed the refractive index measured below the gap by 3% on average, while Abbe numbers were about a quarter too high, and absorption near the edge was often only half the measured."}, "notes": ["Local fields would lower the index and the absorption most for light polarised perpendicular to its layers. In our tests on four layered semiconductors, that index less the one within the layers was 0.2 to 0.6 too high, so a large birefringence may be half the real one, and a small one many times too small or of the wrong sign. If p, d or f levels of Te form a band edge, spin–orbit coupling mixes them, which can brighten a weak or forbidden transition, though not one that parity forbids, and can shrink the spread between polarisations.", "The onsets share the error of HSE06's gap. In our tests on 150 semiconductors to which it gave 1 to 4 eV, HSE06 missed the measured gap by 0.3 eV on average, and was up to about 1 eV too narrow in ionic ones.", "Coordinates of k are in the reciprocal axes of the conventional cell.", "The remaining notes are on the crystal's structure and ground state.", "The gap in r²SCAN+rVV10 is typically 20 to 30% too narrow, by our tests.", "With spin–orbit coupling a gap in r²SCAN+rVV10 is usually too narrow, so it needn't be nearer the real one than the gap without."], "caution": "Some of these results are doubtful; see the notes after them.", "structure": {"cell": {"a": 5.364, "b": 12.449, "c": 4.113}, "sites": [["Ga", "4g", -0.0107, 0.1763, 0], ["Te", "4g", 0.2008, 0.3667, 0], ["F", "4g", 0.2329, 0.0777, 0]], "relaxed_in": "r²SCAN+rVV10", "starting_structure": "a calculated one from the Open Quantum Materials Database"}, "values": {"refractive_index_at_long_wavelengths": 2.42, "electronic_permittivity": 5.86, "refractive_index_at_589_nm": 2.59, "refractive_index_at_589_nm_by_polarisation": {"along a": 2.47, "along b": 2.42, "along c": 2.85}, "birefringence_at_long_wavelengths": 0.328, "birefringence_at_589_nm": 0.427, "abbe_number": 11, "onset_of_direct_absorption_at_1_per_μm_eV": 3.11, "onset_above_band_gap_eV": 0.17, "onset_of_direct_absorption_at_10_per_μm_eV": 3.66, "direct_absorption_at_589_nm_per_μm": 0, "efficiency_of_an_ideal_solar_cell_0.5_μm_thick_by_direct_absorption_percent": 3.2}, "ground_state": {"method": "r²SCAN+rVV10", "program": "dft", "energy_above_hull_meV_per_atom": 98, "magnetic_order": "none"}, "notes_on_the_results": {"notes": ["Every transition is moved up by 0.53 eV, which makes the least direct gap 3.05 eV, as in HSE06. The band gap in HSE06 is 2.94 eV, and without phonons nothing is absorbed between the two.", "The transition across r²SCAN+rVV10's least direct gap, at a point near k = (0.14, 0, 0), is weak: its Kane energy 2|p|²/m is 0.54 eV, as a mean over polarisations (1.6 along a, 0.00 along b and 0.00 along c). That is summed over the 2 transitions within about 0.03 eV of the lowest. The first transition at that point whose mean Kane energy is 1 eV or more lies 0.64 eV higher.", "Some polarisation reaches 1 per μm at 3.07 eV, and at 3.18 eV all of them do, a spread of 0.12 eV. By axis, it is first reached at 3.07 eV along a, 3.17 eV along b and 3.18 eV along c.", "Up to 10 eV, the mean ε₂, smoothed by 0.1 eV, has peaks of 12 at 4.4 eV, 10 at 5.0 eV, 9.4 at 6.1 eV and 8.2 at 6.8 eV.", "Sunlight (AM1.5G) offers 2.2 mA/cm² above the band gap of 2.94 eV, of which a film 500 nm thick on a mirror, with no reflection at its front, absorbs 1.3 by direct transitions. With only the radiative loss of a perfect absorber with that gap, a film's efficiency would be 3.2%.", "Spin–orbit coupling, which is left out, narrows the least direct gap by 0.26 eV, and may move the onsets by as much."]}, "run_times": {"this_property": ["HSE06 single point with band energies (12 atoms, 36 k-points, bands at 5 k-points): 19 s on 16 vCPUs (AMD EPYC).", "r²SCAN+rVV10 single point with independent-particle optics (12 atoms, 64 k-points, 124 bands, k·p interpolation between the k-points): 64 s on 4 vCPUs (AMD EPYC).", "r²SCAN+rVV10 single point with independent-particle optics (12 atoms, 64 k-points, 1 k-point for the optics, 24 empty bands): 25 s on 4 vCPUs (AMD EPYC).", "Together these used 11 vCPU-minutes."]}}